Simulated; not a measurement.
{"formula": "Na2MnSiO4", "space_group": "Pc", "property": "relaxed structure and formation energy", "method": {"name": "r²SCAN+U (U = 1.7 eV on Mn)", "program": "dft", "known_error": "On oxides and halides with a U in our tests, it missed measured formation enthalpies by 0.03 eV per atom and volumes by 1% on average. Its competing phases and elements may have used any of our builds. Put on one zero, their energies agreed within 0.13 meV per atom in nine of ten, but about one magnetic run in fifty ended in another state."}, "notes": ["A learned potential took the relaxation's first steps, and DFT finished it. No distortion of lower symmetry was looked for, except any that an order of spins or orbitals brings, so the crystal may be unstable against one.", "The hull is built from a list of measured and predicted phases of these elements, in the same method. Most of those were relaxed by a learned potential and then loosely by DFT, which in a few left the potential's cell as it was.", "The energies of the metals with a U, and of O₂, F₂ and Cl₂, each have a shift that is fitted to measured formation enthalpies.", "A label such as Na1 counts that element's sites, in the structure's order.", "The formation energy is relative to bcc Na, Mn's fitted energy, diamond Si and O₂'s fitted energy.", "Our list of phases has no other structure of this formula, so none was compared.", "Its gap is called direct or indirect in the zone of the magnetic cell, which is twice as large as the crystal's primitive cell and folds its bands.", "In our tests on oxides of divalent Mn or Ni, the gap in r²SCAN with a U was mostly too narrow, by up to 1.8 eV.", "r²SCAN+U can choose the wrong magnetic order, or give one to a crystal that really has none."], "values": {"formation_energy_eV_per_atom": -2.479, "energy_above_hull_meV_per_atom": 0, "band_gap_eV": 3.04, "gap_is_direct": false, "least_direct_gap_eV": 3.07, "density_g_per_cm3": 3.06, "volume_Å3_per_atom": 13.08, "magnetic_order": "antiferromagnetic", "kind_of_order_is_decided_in_this_method": true, "net_moment_μB_per_formula_unit": 0.0, "dimensions_of_bonding": 3, "is_polar": true, "nearest_neighbours_Å": {"Si–O": 1.64, "Mn–O": 2.03, "Na–O": 2.24}, "neighbours": {"Na1": "4 O (1 at 2.29, 2 at 2.35 and 1 at 2.36 Å) [NaO₄, with angles of 103 to 131°; 1 more O at 3.05 Å]", "Na2": "4 O at 2.24 to 2.32 Å [NaO₄ tetrahedron, angles 106 to 118°; 1 more O at 3.08 Å]", "Mn": "4 O (1 at 2.03 and 3 at 2.05 Å) [MnO₄ tetrahedron, angles 107 to 114°]", "Si": "4 O at 1.64 Å [SiO₄ tetrahedron]", "O1, O2, O3 and O4": "1 Si at 1.64 Å, 1 Mn at 2.03 to 2.05 Å and 2 Na at 2.24 to 2.36 Å"}, "shortest_distances_of_other_pairs_Å": {"Na–Si": 3.23, "Na–Mn": 3.24, "Na–Na": 3.25, "Mn–Si": 3.27}, "lowest_mixture_of_other_formulas": [{"formula": "Na2SiO3", "space_group": "Cmc2_1", "share_of_atoms": 0.75, "formation_energy_eV_per_atom": -2.629, "structure_is_from": "the Materials Project"}, {"formula": "MnO", "space_group": "Fm-3m", "share_of_atoms": 0.25, "formation_energy_eV_per_atom": -1.97, "structure_is_from": "the Materials Project"}], "energy_above_that_mixture_meV_per_atom": -14}, "structure": {"cell": {"a": 5.327, "b": 5.636, "c": 8.753, "beta": 127.24}, "sites": [["Na", "2a", 0, 0.1642, 0], ["Na", "2a", 0.2517, 0.3187, 0.7554], ["Mn", "2a", 0.7369, 0.3181, 0.2472], ["Si", "2a", 0.4858, 0.1843, 0.5016], ["O", "2a", 0.1601, 0.2036, 0.4811], ["O", "2a", 0.4206, 0.2959, 0.3075], ["O", "2a", 0.5884, 0.0953, 0.0224], ["O", "2a", 0.7641, 0.3312, 0.6946]], "relaxed_in": "r²SCAN+U (U = 1.7 eV on Mn)", "before_relaxation": {"source": "a calculated one from the Open Quantum Materials Database", "space_group": "Pc", "cell": {"a": 5.303, "b": 5.608, "c": 8.758, "beta": 126.98}, "sites": [["Na", "2a", 0, 0.1694, 0], ["Na", "2a", 0.2501, 0.3153, 0.7554], ["Mn", "2a", 0.7363, 0.3172, 0.2469], ["Si", "2a", 0.4847, 0.1845, 0.5013], ["O", "2a", 0.1576, 0.2023, 0.4827], ["O", "2a", 0.4146, 0.299, 0.3055], ["O", "2a", 0.5885, 0.0978, 0.0201], ["O", "2a", 0.7657, 0.3305, 0.6952]]}}, "notes_on_the_results": {"notes": ["Through its 4 O, each Na shares corners with 4 Na (Na–O–Na 88 to 95°), 4 Mn and 4 Si. Through its 4 O, Mn shares corners with 8 Na and 4 Si. Through its 4 O, Si shares corners with 8 Na and 4 Mn.", "The relaxed crystal is itself among the listed phases, one from OQMD.", "Occupations of the d shells' natural orbitals, out of 1 for each spin, with U = 1.7 eV on Mn: Mn, majority 1.00 × 2, 0.99 × 3 and minority 0.08, 0.07 × 2, 0.04, 0.03."]}, "run_times": {"relaxation_and_ground_state": ["r²SCAN+U single point, 5 runs (16 atoms, spin-polarised): from 16 s (54 k-points, light settings) to 24 s (48 k-points) on 4 vCPUs (AMD EPYC), summing to 96 s.", "r²SCAN+U single point, 14 runs (spin-polarised): from 7 s (32 atoms, 3×3×3 k-mesh, light settings) to 60 s (32 atoms, 120 k-points) on 16 vCPUs (AMD EPYC), summing to 3.8 min.", "r²SCAN+U relaxation (16 atoms, 48 k-points, spin-polarised, 5 steps): 15 s on 16 vCPUs (AMD EPYC).", "r²SCAN+U single point with band energies, 2 runs (32 atoms, 120 k-points, spin-polarised): 58 s (bands at 18 k-points) and 77 s (bands at 44 k-points) on 16 vCPUs (AMD EPYC).", "Together these used 1.8 vCPU-hours."]}}